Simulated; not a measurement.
{"formula": "Mo2C", "space_group": "Pbcn", "property": "a structure, formation energy and energy above competing phases from up to four learned potentials", "method": {"name": "a look by learned potentials, starting from the crystal as relaxed in r²SCAN", "program": "UPET 0.3.1; MACE 0.3.16; ASE 3.30", "run_in": "the learned potential PET-MAD", "as_run": ["Learned potentials relaxed the crystal again, with its symmetry kept, so the structure and all values here come from their relaxations and not from DFT's. They give no moments and no gap. This is PET-MAD's structure."], "in_general": "Up to four learned potentials, and not DFT, relax the crystal, its elements and its likeliest competing phases: PET-MAD 1.6 and PET-OMATPES, which learned r²SCAN, and PET-OMat and MACE-MPA-0, which learned PBE. The first that suits it gives the values. None has dispersion or tells magnetic orders apart. For nine in ten dense, nonmagnetic crystals, volume was within 1% of r²SCAN's, and energy above competing phases within 25 meV per atom. ASE relaxes each structure, and our own scripts compare their energies. A gas is taken as a solid, with a fixed correction to r²SCAN's gas in the potentials that learned that functional."}, "notes": ["potential | learned from | space group | volume (Å³ per atom) | formation energy (eV per atom) | height above the lowest mixture (meV per atom) | height above the formula's lowest other listed structure (meV per atom)", "Fixed settings of the potentials' relaxations of a crystal and its competing phases, unless a run says otherwise: BFGS moves the atoms and the cell together, in steps of up to 0.15 Å, until the forces are under 0.003 eV/Å or ten energies in a row lie within 0.04 meV per atom. It stops after 300 steps, or fewer in a cell of over 20 atoms, and has then settled only if its energy moved by under 2 meV per atom in the last fifth of those steps."], "structure": {"cell": {"a": 4.721, "b": 6.053, "c": 5.211}, "sites": [["Mo", "8d", 0.2456, 0.1223, 0.0797], ["C", "4c", 0, 0.3778, 0.25]], "relaxed_in": "r²SCAN", "starting_structure": "a calculated one from the Materials Project"}, "values": {"volume_in_a_learned_potential_at_its_own_relaxed_structure_in_Å³_per_atom": 12.44, "formation_energy_in_a_learned_potential_at_its_own_relaxed_structures_in_eV_per_atom": -0.123, "energy_above_competing_phases_in_a_learned_potential_at_its_own_relaxed_structures_in_meV_per_atom": -25}, "notes_on_the_results": {"notes": ["Learned potentials relaxed the crystal again, with its symmetry kept, so the structure and all values here come from their relaxations and not from DFT's. They give no moments and no gap. This is PET-MAD's structure.", "Relaxed Mo₂C: space group Pbcn, 12 atoms in the primitive cell, 12.44 Å³ per atom, 9.08 g/cm³", "{\"group\": \"Pbcn\", \"cell\": {\"a\": 4.758, \"b\": 6.022, \"c\": 5.208}, \"sites\": [[\"Mo\", \"8d\", 0.2455, 0.1224, 0.0785], [\"C\", \"4c\", 0, 0.3776, 0.25]]}", "Neighbours: Mo has 3 C (1 at 2.10, 1 at 2.11 and 1 at 2.13 Å) and 12 Mo at 2.88 to 3.02 Å. C has 6 Mo (2 at 2.10, 2 at 2.11 and 2 at 2.13 Å) [CMo₆ octahedron].", "PET-MAD | r²SCAN | Pbcn | 12.44 | −0.123 | −25 | 3", "PET-OMATPES | r²SCAN | Pbcn | 12.43 | −0.137 | −28 | 6", "PET-OMat | PBE | Pbcn | 12.49 | −0.149 | −37 | 6", "MACE-MPA-0 | PBE | Pbcn | 12.40 | −0.116 | −69 | 7", "Each potential's energies are on its own scale. It relaxed the elements too, and the listed phases that were likeliest to compete: 2 compounds of other formulas and one other structure of this formula. In PET-MAD the energy above these competing phases is −25 meV per atom, which is the height above the mixture. The crystal lies within 5 meV per atom of the lowest other listed structure in that potential, which counts as a tie.", "In PET-MAD and PET-OMATPES, the lowest mixture is 67% MoC (from the Materials Project, space group P-6m2) and 33% elemental Mo (space group Im-3m), by atoms. In PET-OMat, it is 78% Mo₅C₂ (from Alexandria, space group C2/c) and 22% MoC (from the Materials Project, space group P-6m2), by atoms. In MACE-MPA-0, it is 93% Mo₅C₂ (from Alexandria, space group C2/c) and 7% elemental C (space group P6_3/mmc), by atoms. In each potential, the formula's lowest other listed structure is Mo₂C (from Alexandria, space group Pnnm).", "Relaxing the crystal took 9 steps in PET-MAD, 11 steps in PET-OMATPES (from PET-MAD's result), 12 steps in PET-OMat and 13 steps in MACE-MPA-0."]}, "run_times": {"this_calculation": ["The learned potentials MACE-MPA-0, PET-MAD, PET-OMat and PET-OMATPES, relaxation in each, 8 runs: from 19 s to 30 s (both of those: 12 atoms) on 4 vCPUs, summing to 3.3 min."]}}